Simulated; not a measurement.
{"formula": "K2VO(P2O7)", "space_group": "P4bm", "property": "lattice thermal conductivity", "of": {"temperature_K": 300}, "method": {"name": "harmonic phonons by finite displacements in r²SCAN+U", "program": "Our DFT code for the forces and phonopy 4.13 for the interpolation, with our own scripts for the force constants and sums", "known_error": "In our tests of r²SCAN, 11 of 136 crystals with a measured structure had an imaginary mode, and in 7 crystals whose lowest mode was at 20i to 73i cm⁻¹, VASP's lay within 9 cm⁻¹ of it."}, "notes": ["Wavevectors q are in the reciprocal axes of the conventional cell.", "The remaining notes are on the crystal's structure and ground state.", "r²SCAN+U can choose the wrong magnetic order, or give one to a crystal that really has none.", "A U can give moments to a compound with one d electron that really has none, as it does the metal SrVO₃, and VO₂, whose ions really pair."], "structure": {"cell": {"a": 8.323, "c": 5.365}, "sites": [["K", "4c", 0.1716, 0.6716, 0], ["V", "2a", 0, 0, 0.473], ["P", "4c", 0.3717, 0.8717, 0.4839], ["O", "2a", 0, 0, 0.7693], ["O", "2b", 0.5, 0, 0.3721], ["O", "4c", 0.3738, 0.8738, 0.7611], ["O", "8d", 0.0757, 0.2138, 0.3619]], "relaxed_in": "r²SCAN+U (U = 1 eV on V)", "starting_structure": "a measured one from the Crystallography Open Database"}, "values": {"conductivity_W_per_m_K": null}, "ground_state": {"method": "r²SCAN+U", "program": "our DFT code", "energy_above_hull_meV_per_atom": 2, "magnetic_order": "antiferromagnetic"}, "notes_on_the_results": {"notes": ["No conductivity was calculated, since the Boltzmann equation needs every phonon to be real.", "There are imaginary modes at 2 of the 7 wavevectors that were calculated. The lowest calculated mode is 52i cm⁻¹ at q = (1/3, 1/3, 0). It has 82% of its kinetic energy on O, and moves the atoms mostly perpendicular to c. O moves furthest. So the crystal would distort at 0 K, unless zero-point motion prevents it. Heat can make such a structure stable, which harmonic phonons can't show."]}, "run_times": {"this_property": ["Our DFT code, r²SCAN+U single point, 146 runs (spin-polarised): from 19 s (26 atoms, 54 k-points) to 2.0 min (78 atoms, 18 k-points) on 16 vCPUs (AMD EPYC), summing to 2.8 h.", "Our DFT code, PBEsol+U single point, 2 runs (26 atoms, 24 k-points, spin-polarised): 18 s each on 4 vCPUs (AMD EPYC).", "Our DFT code, PBEsol+U single point (26 atoms, 175 k-points, spin-polarised): 24 s on 16 vCPUs (AMD EPYC).", "Our DFT code, PBEsol+U search for the lowest filling of the orbitals (26 atoms, 8 k-points, spin-polarised, light settings): 12 s on 4 vCPUs (AMD EPYC).", "Our DFT code, PBEsol+U relaxation (26 atoms, 24 k-points, spin-polarised, 7 steps): 25 s on 16 vCPUs (AMD EPYC).", "Our DFT code, PBEsol+U single point with band energies, 2 runs (26 atoms, 175 k-points, spin-polarised): 26 s (bands at 12 k-points) and 37 s (bands at 43 k-points) on 16 vCPUs (AMD EPYC).", "Our DFT code, PBEsol+U DFPT permittivity and Born charges with their ground state (26 atoms, 54 k-points, further k-points of its own for the field's response, spin-polarised): 48 s on 16 vCPUs (AMD EPYC).", "phonopy, phonon spectrum and thermal properties from given force constants (26 atoms): 4 s on 4 vCPUs (AMD EPYC).", "phonopy, phonon density of states from given force constants (26 atoms): 2 s on 4 vCPUs (AMD EPYC).", "Together these used 45 vCPU-hours."]}}